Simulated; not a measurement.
{"formula": "InAlSe2", "space_group": "P-1", "property": "orbital make-up of the electronic states", "method": {"name": "r²SCAN+rVV10, with Löwdin's projections of the states", "program": "our DFT code", "known_error": "In our tests on 61 crystals, our DFT code and VASP agreed within 0.05 eV on a centre and 1 point on a share nine times in ten, but another choice of orbitals often changes a share by 10 to 60% of itself, and typically moves a centre by 0.1 eV, or by 0.3 for an early metal's d and 0.7 for a metal's p."}, "notes": ["Our DFT code projects the states on free atoms' orbitals, made orthogonal by Löwdin's method, and our own script averages over energy, so counts and shares are approximate.", "A shell's centre is the mean energy of the middle 80% of its filled states, over all its element's atoms, and its marks are the means around their 10% and 90% points. Its count includes its share of the bonds, so a formally empty shell has one too.", "Energies are from the valence-band top, and states are counted down to −17 eV. A shell may have gaps between its marks, so its centre is a mean and needn't be a level. Weight in a distant band can pull a mark far out, and the centre too.", "The shares of the highest filled and the lowest empty state are means over any states that are degenerate with them. Those within 0.3 eV can differ, since a flatter band nearby can outweigh that state.", "The rest of the states lies in shells that aren't named, such as most elements' outer s, or in no orbital, as between the atoms.", "These states are calculated without spin–orbit coupling, which would split In 5p and Se 4p."], "caution": "The crystal's structure or ground state is in some doubt; see the notes after the results.", "values": {"filled_shells": {"In 5s": {"electrons_per_atom": 1.7, "centre_eV": -3.37, "lower_mark_eV": -6.1, "upper_mark_eV": -0.7}, "In 5p": {"electrons_per_atom": 1.1, "centre_eV": null, "lower_mark_eV": null, "upper_mark_eV": -1.1}, "Al 3p": {"electrons_per_atom": 1.7, "centre_eV": null, "lower_mark_eV": null, "upper_mark_eV": -2.2}, "Se 4p": {"electrons_per_atom": 4.6, "centre_eV": -3.04, "lower_mark_eV": -5.7, "upper_mark_eV": -1.3}}, "shares_within_0.3_eV_of_the_valence_band_top_percent": {"In 5s": 46, "Se 4p": 41, "In 5p": 7, "Al 3p": 2, "the rest": 3}, "shares_within_0.3_eV_of_the_conduction_band_bottom_percent": {"In 5p": 75, "Se 4p": 7, "In 5s": 3, "Al 3p": 2, "the rest": 13}, "shares_of_the_highest_filled_state_percent": {"In 5s": 49, "Se 4p": 43, "In 5p": 4, "Al 3p": 1, "the rest": 3}, "shares_of_the_lowest_empty_state_percent": {"In 5p": 79, "Se 4p": 5, "Al 3p": 3, "the rest": 13}}, "structure": {"cell": {"a": 6.158, "b": 6.361, "c": 6.974, "alpha": 104.51, "beta": 102.56, "gamma": 118.33}, "sites": [["In", "2i", 0.2138, 0.1931, 0.4006], ["Al", "2i", 0.2534, 0.5153, 0.0002], ["Se", "2i", 0.1461, 0.6483, 0.2987], ["Se", "2i", 0.3254, 0.1712, 0.9962]], "relaxed_in": "r²SCAN+rVV10", "starting_structure": "a calculated one from the Alexandria database"}, "ground_state": {"method": "r²SCAN+rVV10", "program": "our DFT code", "energy_above_hull_meV_per_atom": 62, "magnetic_order": "none"}, "notes_on_the_results": {"notes": ["Part of In 5p lies far down, among the s bands, which pull its lower mark down to −12.3 eV, and can pull its centre too, which comes out at −4.03 eV, so neither is given as a value.", "Part of Al 3p lies far down, among the s bands, which pull its lower mark down to −13.4 eV, and can pull its centre too, which comes out at −6.57 eV, so neither is given as a value.", "The remaining notes are on the crystal's structure and ground state.", "The crystal lies 62 meV per atom above another structure of this formula, one from OQMD in space group I4/mcm.", "At its size, the gap in r²SCAN+rVV10 is typically 20 to 40% too narrow, by our tests, and can be under half the real one."]}, "run_times": {"this_property": ["Our DFT code, r²SCAN+rVV10 single point with density of states (8 atoms, 180 k-points, 1,089-point k-mesh for the density of states): 27 s on 16 vCPUs (AMD EPYC)."]}}